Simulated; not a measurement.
{"formula": "U4PuO10", "space_group": "R-3m", "property": "relaxed structure and formation energy", "method": {"name": "r²SCAN+U (U = 1 eV on uranium and 1 eV on Pu)", "program": "dft", "known_error": "On 18 oxides and halides of Np and Pu in our tests, each left out of the fit of its elements' energies, it missed measured formation enthalpies by 0.04 eV per atom on average, but, partly against estimated enthalpies, it put some halides 0.05 to 0.27 too low. Its competing phases and elements may have used any of our builds. Put on one zero, their energies agreed within 0.13 meV per atom in nine of ten, but about one magnetic run in fifty ended in another state."}, "notes": ["A learned potential took the relaxation's first steps, and DFT finished it. No distortion of lower symmetry was looked for, except any that an order of spins or orbitals brings, so the crystal may be unstable against one.", "The values with spin–orbit coupling rest on a further run, with no atom moved and the spins started along c. All the others leave it out.", "The hull is built from a list of measured and predicted phases of these elements, in the same method. Most of those were relaxed by a learned potential and then loosely by DFT, which in a few left the potential's cell as it was.", "The energies of the metals with a U, and of O₂, F₂ and Cl₂, each have a shift that is fitted to measured formation enthalpies.", "The density takes Pu's mass number as 244.", "The states at the Fermi level are averaged over about 0.1 eV.", "A label such as U1 counts that element's sites, in the structure's order.", "The formation energy is relative to uranium's fitted energy, Pu's fitted energy and O₂'s fitted energy.", "Our list of phases has no other structure of this formula, so none was compared.", "The moments on uranium and plutonium are the spins alone, without the orbital moment, which opposes the spin and is usually as large or larger. The real moments on uranium and plutonium, and their order, may be quite different, or they may vanish. With five 5f electrons plutonium's real moment is about 1 μB at most, and with six it is zero, so a larger spin here doesn't mean a larger real moment.", "Uranium and plutonium have no stable isotopes, so this crystal is radioactive.", "The formation energy isn't corrected for spin–orbit coupling.", "r²SCAN+U can choose the wrong magnetic order, or give one to a crystal that really has none."], "caution": "Some of these results are doubtful; see the notes after them.", "values": {"formation_energy_eV_per_atom": -3.668, "energy_above_hull_meV_per_atom": 13, "band_gap_eV": 0.0, "states_at_fermi_level_per_eV_per_atom": 0.18, "unenhanced_sommerfeld_coefficient_mJ_per_K2_per_mol_of_atoms": 0.42, "density_g_per_cm3": 11.04, "volume_Å3_per_atom": 13.6, "magnetic_order": "ferromagnetic", "kind_of_order_is_decided_in_this_method": false, "net_moment_μB_per_formula_unit": 12.0, "band_gap_with_spin_orbit_eV": 0.0, "states_at_fermi_level_with_spin_orbit_per_eV_per_atom": 0.21, "dimensions_of_bonding": 3, "is_polar": false, "nearest_neighbours_Å": {"U–O": 2.26, "Pu–O": 2.38}, "neighbours": {"U1 and U2": "8 O at 2.26 to 2.39 Å [UO₈ cube]", "Pu": "8 O (2 at 2.38 and 6 at 2.40 Å) [PuO₈ cube]", "O1": "3 U at 2.36 Å and 1 Pu at 2.38 Å", "O2, O3 and O5": "4 U at 2.31 to 2.39 Å", "O4": "1 U at 2.26 Å and 3 Pu at 2.40 Å"}, "shortest_distances_of_other_pairs_Å": {"U–Pu": 3.82, "U–U": 3.84, "Pu–Pu": 3.9}, "lowest_mixture_of_other_formulas": [{"formula": "UO2", "space_group": "Cmce", "share_of_atoms": 0.6, "formation_energy_eV_per_atom": -3.696, "structure_is_from": "our own calculations"}, {"formula": "UPuO4", "space_group": "P4/mmm", "share_of_atoms": 0.4, "formation_energy_eV_per_atom": -3.658, "structure_is_by_analogy": true}], "energy_above_that_mixture_meV_per_atom": 13}, "structure": {"cell": {"a": 3.896, "c": 46.576}, "sites": [["U", "6c", 0, 0, 0.2002], ["U", "6c", 0, 0, 0.3996], ["Pu", "3a", 0, 0, 0], ["O", "6c", 0, 0, 0.0511], ["O", "6c", 0, 0, 0.1502], ["O", "6c", 0, 0, 0.2498], ["O", "6c", 0, 0, 0.3511], ["O", "6c", 0, 0, 0.4497]], "relaxed_in": "r²SCAN+U (U = 1 eV on uranium and 1 eV on Pu)", "before_relaxation": {"source": "a calculated one from the Alexandria database", "space_group": "R-3m", "cell": {"a": 3.833, "c": 46.903}, "sites": [["U", "6c", 0, 0, 0.1999], ["U", "6c", 0, 0, 0.3993], ["Pu", "3a", 0, 0, 0], ["O", "6c", 0, 0, 0.0518], ["O", "6c", 0, 0, 0.1501], ["O", "6c", 0, 0, 0.2499], ["O", "6c", 0, 0, 0.3521], ["O", "6c", 0, 0, 0.4501]]}}, "notes_on_the_results": {"notes": ["Through its 8 O, U1 shares edges with 12 U. Through its 8 O, U2 shares edges with 9 U and 3 Pu. Through its 8 O, Pu shares edges with 6 U and 6 Pu.", "The magnetic order is undecided, since the lowest states are too close to rank with confidence.", "An order of the f orbitals strains the crystal by up to 0.4% and shifts atoms by up to 0.04 Å, which is averaged out in the structure that is given. Before that averaging, U1 has 8 O at 2.31 to 2.41 Å; U2 has 8 O at 2.26 to 2.40 Å.", "Occupations of the f shells' natural orbitals, out of 1 for each spin, with U = 1 eV on Pu and 1 eV on uranium: U1, majority 0.99, 0.96, 0.15, 0.09, 0.06 × 2, 0.05 and minority 0.13, 0.05 × 3, 0.04 × 2, 0.03; U2, majority 0.99, 0.85, 0.16, 0.10, 0.08, 0.06, 0.05 and minority 0.14, 0.06 × 3, 0.04 × 2, 0.03; Pu, majority 0.99 × 4, 0.45, 0.16, 0.08 and minority 0.11, 0.04 × 2, 0.03 × 4. These 5f orbitals are found without spin–orbit coupling, which would mix them, so the real states are combinations of them.", "The electrons with a U may settle in several states, and this is the lowest that a search found in this cell. The orbitals with a U have less symmetry than the starting structure, and the atoms were free to follow.", "The crystal comes out as a metal with its U, which suits insulators: a U favours moments, and an order of charges or orbitals that would open a gap can be missed."]}, "run_times": {"relaxation_and_ground_state": ["The learned potential PET-OMat, first guess at the structure, which DFT may not use (15 atoms): 9 s on 4 vCPUs (AMD EPYC).", "r²SCAN+U single point, 7 runs (15 atoms, spin-polarised): from 65 s to 16 min (both of those: 64 k-points) on 4 vCPUs (Intel Xeon), summing to 66 min.", "r²SCAN+U single point, 28 runs (spin-polarised): from 90 s (15 atoms, 144 k-points, light settings) to 29 min (30 atoms, 72 k-points, light settings) on 16 vCPUs, summing to 3.6 h.", "r²SCAN+U single point, 2 runs (spin-polarised, light settings): 18 min (30 atoms, 96 k-points) and 1.7 h (60 atoms, 60 k-points) on 32 vCPUs (Intel Xeon).", "r²SCAN+U search for the lowest filling of the orbitals, 3 runs (15 atoms, spin-polarised, light settings): from 4.2 min to 16 min (both of those: 15 k-points) on 4 vCPUs (Intel Xeon), summing to 37 min.", "r²SCAN+U single point, with its SCF unconverged (15 atoms, 64 k-points, spin-polarised): 5.9 min on 4 vCPUs (Intel Xeon).", "r²SCAN+U single point, with its SCF unconverged (30 atoms, 96 k-points, spin-polarised, light settings): 13 min on 16 vCPUs (Intel Xeon).", "r²SCAN+U single point, with its SCF unconverged, 4 runs (spin-polarised): from 49 min (30 atoms, 384 k-points) to 2.4 h (60 atoms, 192 k-points) on 32 vCPUs, summing to 5.8 h.", "r²SCAN+U relaxation, 4 runs (spin-polarised): from 14 min (15 atoms, 200 k-points, 5 steps) to 62 min (30 atoms, 384 k-points, 6 steps) on 16 vCPUs, summing to 2.4 h.", "r²SCAN+U relaxation, 5 runs (15 atoms, spin-polarised): from 19 min (768 k-points, 3 steps) to 37 min (768 k-points, 5 steps) on 32 vCPUs, summing to 2.4 h.", "r²SCAN+U relaxation, with its SCF unconverged, 7 runs (spin-polarised): from 4.6 min (15 atoms, 200 k-points) to 34 min (15 atoms, 768 k-points) on 16 vCPUs (Intel Xeon), summing to 1.7 h.", "r²SCAN+U relaxation, with its SCF unconverged, 2 runs (60 atoms, 56 k-points, spin-polarised): 34 to 42 min each on 32 vCPUs (Intel Xeon).", "r²SCAN+U relaxation, unfinished (30 atoms, 100 k-points, spin-polarised): 5.0 h on 32 vCPUs (Intel Xeon).", "r²SCAN+U relaxation, out of memory (60 atoms, 56 k-points, spin-polarised): 5 s on 32 vCPUs (AMD EPYC).", "r²SCAN+U single point, out of memory, 2 runs (spin-polarised): 3 s (30 atoms, 384 k-points) and 7 s (60 atoms, 192 k-points) on 32 vCPUs.", "r²SCAN+U single point with band energies, 3 runs (15 atoms, 768 k-points, spin-polarised): from 9.9 min (bands at 99 k-points) to 16 min (bands at 30 k-points) on 16 vCPUs (Intel Xeon), summing to 42 min.", "r²SCAN+U single point with density of states (15 atoms, 120 k-points, 960-point k-mesh for the density of states, spin-polarised): 4.3 min on 16 vCPUs (Intel Xeon).", "r²SCAN+U+SOC single point with density of states (15 atoms, 120 k-points, 960-point k-mesh for the density of states): 53 min on 16 vCPUs (Intel Xeon).", "Together these used 687 vCPU-hours."]}}